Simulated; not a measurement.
{"formula": "V4ZnGeN2", "space_group": "P-6m2", "property": "magnetic ground state among collinear orders", "method": {"name": "r²SCAN", "program": "dft", "known_error": "On metals of V to Ni other than oxides and halides in our tests, it told rightly whether a magnet has a net moment or is an antiferromagnet in 82 of 96, made strong magnets' net moments 14% too large on average, and gave moments to 13 of 22 that have no magnetic order. Its competing phases and elements may have used any of our builds. Put on one zero, their energies agreed within 0.13 meV per atom in nine of ten, but about one magnetic run in fifty ended in another state."}, "notes": ["The moments are spins alone, and a site's is that within a sphere whose radius is about 0.4 of its atom's shortest bond.", "A label such as V1 counts that element's sites, in the structure's order.", "Plain r²SCAN's moments in the antiferromagnetic metals that we tested were about right where the measured ones are large, but 1 to 2 μB too high where those are about 2 μB or less. Plain r²SCAN also gives moments, small or large, to many metals that have no magnetic order."], "caution": "Some of these results are doubtful; see the notes after them.", "structure": {"cell": {"a": 2.946, "c": 12.542}, "sites": [["V", "2g", 0, 0, 0.3389], ["V", "2h", "1/3", "2/3", 0.1707], ["Zn", "1a", 0, 0, 0], ["Ge", "1d", "1/3", "2/3", 0.5], ["N", "2i", "2/3", "1/3", 0.2535]], "relaxed_in": "r²SCAN", "starting_structure": "a calculated one from the Open Quantum Materials Database"}, "values": {"magnetic_order": "antiferromagnetic", "kind_of_order_is_decided_in_this_method": true, "net_moment_μB_per_formula_unit": 0.0, "site_moments_μB": {"V1": [0.83, -0.83], "V2": [0.8, -0.8]}, "list_of_orders": [{"order": "the ground state's order (spins opposed in all of the V1–V2 pairs at 2.71 Å, none of the V1–V1 pairs at 2.92 Å, none of the V2–V2 pairs at 2.92 Å, none of the V1–V1 pairs at 3.97 Å and all of the V1–V2 pairs at 3.99 Å)", "energy_meV_per_magnetic_atom": -8.6}, {"order": "spins opposed in 2/3 of the V2–V2 pairs at 2.92 Å (0.6 μB on only half of the V)", "energy_meV_per_magnetic_atom": -6.5}, {"order": "spins opposed in 1/3 of the V1–V2 pairs at 2.71 Å, 2/3 of the V1–V1 pairs at 2.92 Å, 2/3 of the V2–V2 pairs at 2.92 Å, none of the V1–V1 pairs at 3.97 Å and all of the V1–V2 pairs at 3.99 Å (0.4 μB on V)", "energy_meV_per_magnetic_atom": -4.9}, {"order": "no moments", "energy_meV_per_magnetic_atom": 0}]}, "ground_state": {"method": "r²SCAN", "program": "dft", "energy_above_hull_meV_per_atom": 83}, "notes_on_the_results": {"notes": ["By their coarse meshes of k-points, the list's energies can be several meV off.", "Spins are opposed in all of the V1–V2 pairs at 2.71 Å and in none of the V1–V1 pairs at 2.95 Å. The pairs that N bridges at over 140° are V–N–V at 4.00 Å (179°), all opposed. DFT often gives a metal weak moments that the real one lacks, so this one's may not be real.", "This is the lowest state found from 20 collinear starts. The list's distances and energies, per V, are from rougher runs with fewer k-points, on the structure relaxed from parallel spins. With the two compared states relaxed and with the full k-points, this state lies 16.8 meV per V below the state without moments. The list leaves out further states, from −3.7 up."]}}